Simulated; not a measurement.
{"material": "amorphous SiO₂/largely crystalline HfO₂ with an oxide layer of 50% C and 50% Gd", "family": "dipole layers between amorphous silica and largely crystalline hafnia", "design": {"dopant": "Gd", "codopant": "C", "share": 50}, "added_cations_1e14_per_cm2": {"C": 3.63, "Gd": 3.63}, "method": "Learned potentials made this structure. NEP89 quenched the two films, and PET-MAD relaxed them, and then, with every mass set to 25 u, melted the middle of the stack at 5000 K, held it at 3200 K for 4.5 ps, cooled it to 1400 K in 9 ps and then to 100 K, and relaxed it. r²SCAN in VASP at 420 eV (PAW, Γ point, dipole correction) then relaxed it for up to 12 steps, towards 0.12 eV/Å. Atoms tagged 0 stayed where the potentials put them, and those tagged 2 moved as one body. A threshold shift is the vacuum step of a blank, which is the same stack with a layer of HfO₂, less this stack's. The learned potential is poor for open 4f shells, so it melted Y in place of Gd, and only the DFT relaxation tells the two apart. There Gd is trivalent, with its 4f electrons held in the core, so their levels are left out of the gap. In trials with C alone, no chain of bonds joined the silica to the hafnia in 12 of 16 cells. The shift of such a cell is that of two separate faces with the oxide between them, and not of a bonded gate stack. About half of the carbon was free CO₂. Our DFT code has no PAW file of Eu, Gd or Yb with 4f in the core, so VASP calculated these cells. The undoped ones are our DFT code's.", "check_against_measurements": "This method missed its check: for six elements, differences between mean shifts were 0.32 V off, where 0.25 was allowed and predicting no change gives 0.44. That supports a large change's direction, and not its size. The other quantities are unchecked. No measured shift was compared for C. Measured with Gd alone, in other stacks: about −0.35 V from a cap of unknown dose, though +0.11 V without the gate's silicon overlayer (Caraveo-Frescas et al., Applied Physics Letters, 2012).", "limits": "There is no silicon channel, gate metal or fixed charge, and the layer was put at the interface by hand. The potentials have no explicit long-range electrostatics. PET-MAD's energies favour large dipoles more than r²SCAN's do, so it probably exaggerates differences between layers. The slab's free faces can set its gap. The melt's height is fixed by an assumed volume for each oxide, which the added thickness mostly repeats.", "note": "This is one small glass. Its step scatters from glass to glass by 0.6 to 1.2 V, depending on the layer, so only the mean of many is a prediction. A state's shares are of its weight inside VASP's PAW spheres, and another division would give other shares.", "zero_of_the_shifts": "The blank only adds HfO₂ to HfO₂, which should shift nothing, yet its vacuum step lies 0.26 ± 0.05 V from that of the stack with no layer, for an unknown cause. So the zero of these shifts is unsure by about that much, and those from the blank were mostly more negative than the measured ones.", "threshold_shift_of_all_cells_V": {"mean": -0.53, "standard_error": 0.09, "cells": 125, "mean_from_the_stack_with_no_layer": -0.276}, "r2SCAN": {"vacuum_step_hafnia_less_silica_eV": 0.864, "slab_gap_eV": 2.723, "highest_filled_state_shares": {"Si": 0.0, "O": 0.93, "Hf": 0.07, "Gd": 0.0, "C": 0.0}, "lowest_empty_state_shares": {"Si": 0.12, "O": 0.45, "Hf": 0.0, "Gd": 0.0, "C": 0.43}, "threshold_shift_V": -1.826, "largest_force_left_eV_per_angstrom": 2.309, "dopants": {"C": {"effective_coordination_number": 2.47, "oxygen_bond_angstrom": 1.235, "share_of_its_oxygens_on_Si": 0.1, "share_of_its_oxygens_on_Hf": 0.3}, "Gd": {"effective_coordination_number": 5.17, "oxygen_bond_angstrom": 2.3, "share_of_its_oxygens_on_Si": 0.42, "share_of_its_oxygens_on_Hf": 0.47}}, "Si_O_Si_bridges": 44, "oxygens_on_one_Si": 8, "O_O_bonds": 0}, "structure_from_the_learned_potentials": {"cell_angstrom": [10.5, 10.5, 30.0], "elements": "Si O Si O O Si Si O Si O O O O Si O Si O O O O Si O Si O O Si Si Si O O O O Si O O Si O O O Si O O O Si O Si O O O O O O O Si Si O O O O O O O Si Si Si O Si O O Si O O Hf Hf Hf Hf Hf O O O Hf Hf O Hf Hf O O O O O O Hf O O O O O O Hf Hf O Hf O O O O O O Hf O O O Hf O Hf O Hf Hf O O O O O Hf O Hf O O O O O Hf Hf O Hf Hf O O O O O O O O O Gd Gd C O O O O Gd O C O Gd O O O O O O O C C", "tags": "1111001010010000000001011110000101010010101000101011001100011111111100112221222221112211211212121111121211121212221211212212121212211221211121221111111111111111111111", "positions_angstrom": [[6.928, 4.783, 9.124], [5.352, 2.302, 11.828], [1.561, 0.67, 12.206], [10.218, 8.386, 14.722], [0.617, 8.298, 5.866], [5.634, 7.336, 8.546], [4.956, 3.859, 11.539], [6.863, 6.361, 8.996], [10.49, 8.813, 13.192], [8.092, 10.269, 7.942], [0.619, 5.64, 6.001], [4.963, 7.823, 9.886], [3.835, 1.949, 5.375], [0.667, 4.243, 6.832], [4.625, 6.351, 7.72], [8.202, 0.136, 6.348], [4.425, 3.103, 7.617], [7.179, 9.641, 5.536], [0.771, 4.534, 8.43], [8.822, 2.155, 8.576], [4.677, 1.736, 8.455], [5.868, 4.245, 10.185], [8.435, 2.931, 7.209], [2.711, 9.196, 9.707], [5.273, 4.761, 12.863], [2.212, 5.106, 11.69], [4.35, 1.178, 11.183], [1.352, 7.004, 6.462], [7.817, 1.752, 6.225], [5.42, 7.312, 5.374], [9.778, 3.491, 6.509], [1.302, 9.667, 12.862], [3.579, 0.453, 6.018], [3.257, 4.398, 14.81], [2.006, 3.444, 6.399], [4.04, 8.924, 10.634], [9.753, 10.49, 5.867], [1.272, 7.04, 8.095], [3.79, 8.482, 12.114], [5.799, 8.831, 5.94], [4.988, 10.283, 10.668], [2.869, 7.014, 5.913], [0.934, 1.783, 13.114], [7.788, 0.97, 8.99], [6.238, 1.427, 8.779], [0.658, 9.84, 6.363], [9.872, 6.396, 9.842], [2.009, 0.063, 5.809], [0.052, 8.864, 10.125], [0.725, 9.852, 7.972], [6.714, 9.65, 12.887], [9.187, 9.804, 12.794], [3.978, 0.544, 7.596], [3.627, 3.347, 6.221], [9.677, 7.716, 10.773], [1.151, 0.593, 10.578], [5.976, 8.555, 7.533], [4.214, 4.76, 5.622], [7.401, 4.099, 7.732], [0.929, 4.466, 12.35], [10.284, 7.474, 12.269], [3.836, 1.878, 9.809], [4.052, 5.417, 13.814], [0.826, 5.972, 9.204], [7.863, 9.717, 11.747], [3.388, 4.029, 11.23], [1.214, 9.805, 9.552], [4.523, 6.666, 14.717], [4.566, 9.791, 5.458], [4.319, 6.324, 6.118], [7.92, 0.39, 10.543], [1.923, 5.976, 10.354], [6.896, 4.442, 23.094], [9.484, 2.689, 24.193], [4.233, 9.691, 24.185], [5.126, 2.483, 20.577], [9.486, 9.688, 24.19], [8.337, 0.942, 24.618], [5.487, 6.19, 22.61], [2.765, 6.191, 22.805], [1.65, 4.442, 23.097], [5.397, 6.525, 20.434], [6.683, 3.996, 20.924], [8.482, 3.019, 20.367], [9.483, 6.187, 24.192], [5.527, 4.444, 24.569], [9.409, 8.167, 20.498], [10.487, 6.489, 18.39], [0.277, 7.944, 24.559], [1.557, 8.049, 20.933], [6.127, 4.831, 16.485], [1.65, 7.942, 23.089], [2.972, 6.033, 12.771], [8.335, 4.442, 24.621], [6.33, 9.641, 18.546], [0.276, 4.437, 24.566], [6.532, 6.248, 18.907], [7.931, 2.946, 18.484], [2.714, 9.628, 20.116], [5.155, 10.066, 17.001], [6.71, 7.93, 21.04], [6.899, 7.937, 23.09], [1.773, 4.903, 20.685], [2.763, 2.694, 22.809], [5.002, 2.869, 18.675], [0.713, 5.349, 15.73], [6.68, 1.154, 20.918], [0.238, 2.684, 22.611], [6.374, 3.027, 17.333], [8.017, 6.188, 22.799], [6.154, 8.855, 15.723], [5.484, 2.7, 22.609], [6.9, 0.942, 23.091], [2.762, 9.692, 22.797], [10.297, 9.972, 20.515], [5.526, 0.943, 24.558], [1.94, 9.727, 16.914], [5.896, 9.73, 20.429], [8.337, 7.934, 24.618], [8.312, 7.327, 16.351], [8.012, 2.693, 22.804], [3.086, 7.945, 24.616], [9.304, 1.137, 20.406], [4.233, 2.693, 24.195], [4.548, 7.354, 17.336], [1.647, 0.941, 23.091], [2.839, 5.247, 18.75], [3.086, 0.94, 24.616], [3.443, 10.069, 18.194], [0.235, 9.693, 22.605], [5.527, 7.942, 24.562], [10.42, 6.481, 20.355], [6.385, 6.726, 17.018], [3.086, 4.445, 24.626], [4.235, 6.192, 24.195], [10.321, 6.878, 16.5], [5.486, 9.687, 22.602], [5.909, 1.298, 16.464], [9.466, 4.691, 20.506], [10.066, 2.456, 15.575], [0.242, 6.187, 22.612], [4.326, 8.246, 20.274], [0.277, 0.937, 24.565], [8.009, 9.689, 22.808], [1.567, 0.529, 20.989], [1.108, 3.6, 14.314], [8.119, 9.25, 14.956], [7.712, 6.131, 13.139], [8.147, 8.272, 10.956], [9.077, 0.484, 15.848], [8.42, 4.369, 10.076], [4.007, 4.688, 20.57], [3.045, 6.023, 16.619], [0.771, 0.699, 16.18], [10.113, 1.235, 15.858], [4.263, 0.567, 20.502], [4.66, 8.785, 13.981], [9.222, 2.764, 11.544], [3.198, 0.847, 12.242], [1.66, 7.808, 16.594], [8.169, 5.234, 12.583], [3.544, 9.824, 15.604], [7.264, 7.043, 13.697], [1.006, 9.685, 18.814], [2.837, 4.938, 19.977], [8.82, 3.539, 10.823]]}, "structure_after_r2SCAN": {"cell_angstrom": [10.5, 10.5, 30.0], "elements": "Si O Si O O Si Si O Si O O O O Si O Si O O O O Si O Si O O Si Si Si O O O O Si O O Si O O O Si O O O Si O Si O O O O O O O Si Si O O O O O O O Si Si Si O Si O O Si O O Hf Hf Hf Hf Hf O O O Hf Hf O Hf Hf O O O O O O Hf O O O O O O Hf Hf O Hf O O O O O O Hf O O O Hf O Hf O Hf Hf O O O O O Hf O Hf O O O O O Hf Hf O Hf Hf O O O O O O O O O Gd Gd C O O O O Gd O C O Gd O O O O O O O C C", "tags": "1111001010010000000001011110000101010010101000101011001100011111111100112221222221112211211212121111121211121212221211212212121212211221211121221111111111111111111111", "positions_angstrom": [[6.919, 4.782, 9.134], [5.37, 2.293, 11.822], [1.522, 0.775, 12.113], [10.2, 8.637, 14.594], [0.617, 8.298, 5.866], [5.634, 7.336, 8.546], [4.979, 3.857, 11.555], [6.863, 6.361, 8.996], [10.442, 8.931, 13.06], [8.092, 10.269, 7.942], [0.619, 5.64, 6.001], [4.952, 7.837, 9.869], [3.835, 1.949, 5.375], [0.667, 4.243, 6.832], [4.625, 6.351, 7.72], [8.202, 0.136, 6.348], [4.425, 3.103, 7.617], [7.179, 9.641, 5.536], [0.771, 4.534, 8.43], [8.822, 2.155, 8.576], [4.677, 1.736, 8.455], [5.871, 4.217, 10.177], [8.435, 2.931, 7.209], [2.709, 9.22, 9.624], [5.308, 4.743, 12.876], [2.272, 5.165, 11.68], [4.347, 1.198, 11.172], [1.352, 7.004, 6.462], [7.817, 1.752, 6.225], [5.42, 7.312, 5.374], [9.778, 3.491, 6.509], [1.262, 9.758, 12.708], [3.579, 0.453, 6.018], [3.262, 4.532, 14.84], [2.006, 3.444, 6.399], [3.996, 8.929, 10.588], [9.753, 10.49, 5.867], [1.272, 7.04, 8.095], [3.677, 8.479, 12.042], [5.799, 8.831, 5.94], [4.952, 10.286, 10.658], [2.869, 7.014, 5.913], [0.875, 1.885, 12.999], [7.788, 0.97, 8.99], [6.238, 1.427, 8.779], [0.658, 9.84, 6.363], [9.887, 6.41, 9.821], [2.009, 0.063, 5.809], [0.067, 8.88, 10.11], [0.725, 9.852, 7.972], [6.685, 9.721, 12.802], [9.158, 9.927, 12.691], [3.978, 0.544, 7.596], [3.627, 3.347, 6.221], [9.641, 7.744, 10.721], [1.147, 0.668, 10.476], [5.976, 8.555, 7.533], [4.214, 4.76, 5.622], [7.401, 4.099, 7.732], [0.963, 4.528, 12.274], [10.223, 7.537, 12.227], [3.841, 1.906, 9.801], [4.132, 5.475, 13.838], [0.847, 5.97, 9.214], [7.844, 9.756, 11.689], [3.424, 4.065, 11.207], [1.215, 9.833, 9.532], [4.662, 6.745, 14.684], [4.566, 9.791, 5.458], [4.319, 6.324, 6.118], [7.926, 0.452, 10.528], [1.976, 6.028, 10.332], [7.235, 4.968, 22.59], [9.822, 3.214, 23.689], [4.572, 10.217, 23.682], [5.566, 3.038, 20.038], [9.824, 10.214, 23.686], [8.675, 1.468, 24.114], [5.826, 6.715, 22.106], [3.104, 6.717, 22.301], [1.988, 4.968, 22.593], [5.734, 7.105, 19.921], [7.077, 4.43, 20.403], [8.924, 3.478, 19.986], [9.821, 6.713, 23.688], [5.866, 4.97, 24.065], [9.762, 8.624, 19.904], [11.293, 6.877, 18.024], [0.615, 8.47, 24.055], [1.89, 8.594, 20.471], [6.885, 5.059, 16.087], [1.988, 8.468, 22.585], [3.065, 6.066, 12.76], [8.674, 4.968, 24.117], [6.61, 10.183, 18.092], [0.615, 4.963, 24.063], [7.107, 6.67, 18.619], [8.561, 3.277, 18.057], [3.097, 10.191, 19.691], [5.457, 10.628, 16.599], [7.036, 8.477, 20.548], [7.237, 8.462, 22.587], [2.114, 5.222, 20.326], [3.101, 3.22, 22.305], [5.705, 2.997, 18.045], [0.632, 5.719, 15.377], [7.087, 1.65, 20.466], [0.577, 3.21, 22.107], [7.139, 3.21, 16.787], [8.356, 6.713, 22.295], [6.204, 8.934, 15.683], [5.822, 3.226, 22.106], [7.238, 1.467, 22.587], [3.101, 10.218, 22.294], [10.657, 10.428, 20.059], [5.864, 1.469, 24.054], [2.189, 10.223, 16.52], [6.251, 10.309, 19.994], [8.675, 8.46, 24.114], [8.526, 7.786, 16.336], [8.35, 3.219, 22.3], [3.425, 8.471, 24.112], [9.702, 1.596, 20.02], [4.572, 3.219, 23.691], [4.723, 7.114, 17.555], [1.986, 1.467, 22.587], [2.928, 4.807, 18.243], [3.425, 1.466, 24.113], [3.742, 10.589, 17.73], [0.574, 10.218, 22.101], [5.866, 8.468, 24.058], [10.793, 6.965, 19.949], [6.607, 6.924, 16.737], [3.424, 4.971, 24.122], [4.573, 6.718, 23.691], [10.523, 7.319, 16.261], [5.824, 10.213, 22.098], [6.724, 1.466, 15.768], [9.825, 5.203, 20.068], [9.819, 2.637, 15.456], [0.58, 6.713, 22.108], [4.673, 8.821, 19.834], [0.615, 1.462, 24.061], [8.348, 10.215, 22.305], [1.914, 1.063, 20.509], [1.032, 3.734, 14.324], [8.224, 9.668, 15.112], [7.999, 5.843, 13.644], [8.124, 8.346, 10.84], [9.766, 0.462, 16.092], [8.375, 4.481, 10.21], [4.361, 4.978, 20.031], [2.975, 6.255, 16.545], [1.24, 1.52, 15.825], [10.401, 1.55, 15.804], [4.638, 1.109, 20.01], [4.786, 8.847, 13.825], [9.182, 2.757, 11.564], [3.157, 0.917, 12.191], [1.905, 8.318, 16.108], [8.476, 4.809, 13.461], [3.845, 10.255, 15.245], [7.57, 6.922, 13.77], [1.347, 10.194, 18.361], [3.102, 4.994, 19.524], [8.782, 3.583, 10.891]]}, "run_times": ["melt and quench of 2 cells with the learned potential PET-MAD, 64 runs (166 atoms): 3,452 to 7,091 s each on 4 vCPUs (AMD EPYC).", "r²SCAN relaxation in VASP, 126 runs (166 atoms): 1,033 to 8,499 s each on 16 vCPUs (AMD EPYC, Intel Xeon).", "HSE06 single point in VASP, 4 runs (166 atoms): 1,476 to 3,916 s each on 16 vCPUs (AMD EPYC)."]}